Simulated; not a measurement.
{"material": "amorphous W₇₄B₂₆", "nominal_atomic_percent": {"B": 26.0, "W": 74.0}, "how_its_cells_were_made": "The learned potential PET-MAD-S 1.6 cooled 6 melts of about 100 atoms (starting temperature 4500 K) at 120 K/ps, with its pressure corrected to DFT's, to 45% of their starting temperature, and then to 300 K in a few ps. VASP, in r²SCAN at one k-point, without spin, then relaxed each glass's atoms and volume at 0 K. So fast a quench leaves more disorder than a real glass has, and the composition may really crystallise or unmix.", "cell": "Number 3 of 6. One cell's values scatter about the glass's.", "atoms_in_the_cell": {"B": 26, "W": 74}, "structure": {"method": "A learned potential's quench, relaxed in r²SCAN by VASP.", "cubic_cell_side_angstrom": 11.109, "positions_angstrom": {"B": [[5.33, 0.36, 2.0], [2.99, 4.13, 9.71], [2.47, 1.58, 5.92], [0.29, 9.05, 10.77], [1.72, 10.32, 3.61], [8.59, 3.15, 1.81], [8.09, 6.36, 1.55], [4.11, 6.27, 5.78], [4.06, 9.82, 5.21], [1.57, 6.63, 0.72], [8.5, 10.9, 8.1], [5.72, 1.49, 4.4], [7.68, 2.75, 9.85], [5.18, 2.82, 7.39], [9.64, 0.7, 4.42], [0.62, 7.2, 3.96], [6.98, 8.93, 5.28], [9.85, 0.17, 2.74], [10.52, 4.13, 7.01], [1.66, 8.12, 6.63], [3.46, 1.22, 9.96], [1.5, 6.8, 7.93], [1.91, 8.26, 11.02], [9.7, 9.54, 2.23], [5.81, 7.83, 8.85], [8.83, 6.11, 10.86]], "W": [[11.01, 6.79, 10.07], [1.14, 0.74, 2.03], [1.42, 3.6, 5.24], [0.55, 2.13, 7.28], [8.42, 4.82, 6.55], [9.8, 2.51, 11.1], [4.01, 4.76, 7.52], [3.68, 7.7, 7.49], [3.64, 4.61, 0.82], [2.49, 8.32, 4.35], [10.91, 0.4, 9.0], [0.86, 8.65, 2.0], [3.46, 10.69, 8.51], [8.31, 0.51, 10.26], [3.08, 2.3, 8.02], [4.67, 0.74, 6.27], [9.91, 5.04, 1.35], [8.35, 8.87, 6.99], [1.24, 5.58, 2.62], [5.8, 5.91, 2.14], [6.38, 1.09, 8.36], [5.61, 9.51, 7.06], [1.35, 8.92, 8.67], [5.38, 3.09, 2.83], [2.36, 3.11, 2.82], [8.2, 7.0, 5.15], [1.76, 6.1, 5.75], [7.7, 10.65, 1.61], [10.38, 6.56, 7.38], [9.65, 4.43, 9.33], [5.1, 5.84, 9.71], [9.62, 2.63, 5.41], [9.23, 8.23, 0.43], [4.15, 8.67, 10.13], [7.28, 7.98, 2.96], [3.56, 0.79, 3.75], [7.34, 4.5, 0.22], [0.75, 1.07, 4.58], [8.86, 9.78, 4.22], [6.84, 2.83, 5.76], [1.38, 2.06, 10.3], [4.07, 3.14, 5.25], [9.82, 7.28, 2.96], [10.63, 3.0, 2.93], [7.03, 9.51, 9.57], [7.85, 1.58, 3.36], [3.29, 10.0, 1.9], [2.09, 10.66, 10.81], [3.57, 5.45, 3.69], [8.06, 6.73, 8.92], [8.02, 4.75, 3.36], [6.7, 7.32, 11.1], [10.25, 10.87, 6.47], [3.54, 7.29, 1.51], [8.91, 2.15, 7.95], [6.78, 2.01, 0.83], [7.55, 0.29, 5.98], [2.0, 10.36, 6.09], [2.6, 6.42, 9.84], [3.77, 1.72, 1.07], [10.46, 5.33, 4.68], [10.39, 10.85, 0.53], [5.23, 0.01, 10.8], [5.11, 7.87, 4.43], [0.97, 4.44, 0.03], [1.25, 4.58, 8.29], [6.18, 6.72, 6.95], [5.95, 10.4, 3.95], [6.74, 4.13, 8.36], [5.0, 2.95, 9.97], [10.83, 8.37, 5.54], [5.6, 9.07, 1.41], [5.93, 5.15, 4.91], [9.78, 9.13, 9.09]]}}, "density": {"method": "The volume that VASP's r²SCAN gave after the learned potential's quench.", "known_error": "Against 31 measured amorphous metals it was 3% high on average, and its root-mean-square error in a change was 9%.", "g_per_cm3": 16.8}, "resistivity": {"method": "Calculated by the Kubo–Greenwood formula, in r²SCAN without spin, by our plane-wave PAW DFT code, at 500 eV on a shifted 3×3×3 mesh. The formula's delta function is broadened to a half-width of 0.1 eV at 1/e of its height. The conductivity is averaged over the axes. The structure is VASP's relaxed one, with no thermal motion, so the temperature enters only by the Fermi function. Spin–orbit coupling, localisation beyond the cell, and a real sample's impurities, voids and surfaces are left out.", "known_error": "It narrowly missed our bar on 93 measured amorphous metals with under 40% of Mn, Fe and Co. It was about 10% low on average, and the root-mean-square error of the logarithm was 26% (32% among films), against 53% for one constant. By a split made afterwards, the 71 that are based on transition metals give 21% against 28%, with 83% of clearly different pairs in the right order, where our bar is 85%. All ten that measure over 300 µΩ cm came out at 0.4 to 0.7 of that. Only one of the 93 held nitrogen, and none was a boride or phosphide of an early transition metal.", "at_300_k_microohm_cm": 163.0, "at_other_broadenings_microohm_cm": {"0.05 eV": 175.0, "0.2 eV": 162.0, "0.4 eV": 155.0}, "notes_on_the_results": {"cautions": ["Among the checked alloys that were calculated at 100 to 200 µΩ cm, one constant did as well as this method (22%), so a small difference from another such alloy may not be real."]}}, "density_of_states": {"method": "Our sums over the same levels, in r²SCAN without spin, by our plane-wave PAW DFT code, each broadened by exp(−x²/s²) with s = 0.15 eV, and counting both spins.", "known_error": "It wasn't checked against measurements. A measured Sommerfeld coefficient is larger than the bare one, by the electrons' coupling to vibrations and spins.", "at_the_fermi_level_per_ev_and_atom": 0.48}, "run_times": ["r²SCAN ground state and Kubo–Greenwood sums in our DFT code (100 atoms): 167 s on 16 vCPUs (AMD EPYC)."]}